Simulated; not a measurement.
{"material": "amorphous Ge₃₂Se₄₄S₂₄", "family": "infrared chalcogenide glasses", "design": {"base": "Se", "second": "Ge", "second_percent": 32, "third": "S", "third_percent": 24, "fourth": null, "fourth_percent": 0}, "nominal_atomic_percent": {"Ge": 32.0, "S": 24.0, "Se": 44.0}, "method": "One cell of this glass, which learned potentials quenched from the melt and DFT then relaxed. One cell's values scatter about the glass's. The melts were cooled under a load, which was chosen to bring six trial glasses near their measured densities. So fast a quench leaves more disorder than a real glass has, and the composition may really crystallise or unmix. VASP then calculated the cells in r²SCAN+rVV10 at one k-point, without spin. A cell counts as relaxed if no force is over 0.15 eV/Å. A learned potential proposes how the ions follow a strain or a field, and directions in which it slides are pinned. That can leave one cell's modulus a fifth too high. The moduli are Voigt's averages, an upper bound. Neighbours are counted within 0.4 Å of the sum of their covalent radii but not across four-membered rings, and their means are over the atoms. The mean bond length averages each kind of bond's median. The formation energy is from the elements' crystals and molecules, whose runs had their own cutoff and k-meshes, with no correction. The electrons' responses are plain r²SCAN's. The spectrum is of independent electrons on a finer mesh, with the empty bands raised by HSE06's shift. Tauc's line is fitted where α is 100,000 to 400,000 per cm. The index is at 1550 nm, from that spectrum alone. The index leaves out the defects' absorption, below the Tauc gap or under 0.25 eV in r²SCAN. A nearly gapless cell's index can be a fifth from the others'.", "check_against_measurements": {"summary": "Against measurements on chalcogenide films and glasses, this method's mean error, and its root-mean-square error in a change, were: density 3% low and 4% (32 cases, and 1 with no value); Young's modulus 14% low and 20% (32 cases); index 7% high and 11% (18 cases); dielectric constant κ 4% high and 24% (8 cases, and 2 with no value); Tauc gap 22% low and 29% (27 cases). Over amorphous materials of all sorts, they were 1% high and 2% for 50 bond lengths, and 1% high and 13% for 53 coordination numbers. Between like materials the Tauc gap did no better than predicting no change. There were too few cases to judge dielectric constant κ. No formation energy or thermal conductivity was compared.", "properties": {"density": {"bar": "met", "least_change_taken_as_resolved": "10%"}, "Young's modulus": {"bar": "missed, with an error in a change of 20%, against a bar of 13% and 44% for predicting no change", "least_change_taken_as_resolved": "22%"}, "refractive index": {"bar": "missed, with an error in a change of 11%, against a bar of 3.5% and 22% for predicting no change", "least_change_taken_as_resolved": "13%"}, "mean bond length": {"bar": "missed, with an error in a change of 2.7% among films, against a bar of 2% and 22% for predicting no change", "least_change_taken_as_resolved": "4%"}, "mean coordination number": {"bar": "missed, with an error in a change of 13% (15% among films), against a bar of 10% and 69% for predicting no change", "least_change_taken_as_resolved": "17%"}}, "failed": {"Tauc gap, between like materials": "an error in a change of 29%, against a bar of 9% and 24% for predicting no change"}}, "atoms_in_the_cell": {"Ge": 32, "S": 24, "Se": 44}, "density_g_per_cm3": 3.645, "youngs_modulus_gpa": 16.864, "mean_coordination": 2.66, "mean_bond_length_angstrom": 2.33, "formation_energy_ev_per_atom": -0.236, "static_dielectric_constant": 7.036, "refractive_index": 2.289, "tauc_gap_ev": 1.621, "bulk_modulus_gpa": 11.437, "shear_modulus_gpa": 6.723, "electronic_dielectric_constant": 5.155, "hse06_gap_between_levels_at_gamma_ev": 1.775, "failures": [], "structure_from_the_learned_potential": {"cubic_cell_side_angstrom": 14.38, "positions_angstrom": {"Ge": [[9.664, 3.162, 8.151], [4.347, 2.61, 3.719], [12.168, 2.91, 5.704], [12.522, 9.616, 3.963], [4.771, 7.127, 9.517], [9.548, 5.82, 0.718], [1.075, 9.331, 3.665], [10.187, 0.104, 6.473], [6.341, 7.368, 6.845], [9.553, 2.413, 14.074], [7.174, 1.418, 5.533], [8.154, 8.609, 13.156], [0.773, 3.719, 11.044], [9.13, 8.352, 5.177], [11.588, 0.255, 13.928], [11.811, 11.678, 8.356], [1.719, 5.783, 14.176], [7.574, 3.282, 2.467], [2.019, 0.248, 2.095], [10.386, 9.87, 10.907], [0.046, 13.334, 13.483], [0.78, 6.946, 10.762], [13.55, 11.41, 10.611], [1.943, 5.884, 2.846], [7.133, 11.321, 11.371], [3.268, 1.394, 10.095], [5.902, 13.651, 10.134], [5.872, 2.704, 10.346], [9.85, 9.141, 1.909], [6.266, 10.312, 4.938], [0.259, 2.664, 4.063], [3.685, 12.157, 3.787]], "S": [[14.235, 10.518, 5.122], [13.794, 8.982, 2.225], [1.745, 5.219, 9.761], [8.335, 6.547, 6.215], [2.035, 13.631, 4.093], [8.229, 8.217, 3.121], [7.699, 1.268, 3.348], [8.035, 13.869, 6.239], [13.869, 10.83, 8.484], [5.325, 8.299, 5.095], [6.083, 13.053, 12.283], [9.316, 11.683, 11.669], [3.364, 8.916, 9.752], [6.293, 9.428, 12.219], [10.776, 1.398, 1.288], [4.23, 2.945, 8.84], [0.214, 5.631, 1.492], [12.013, 12.99, 10.175], [1.42, 8.514, 9.279], [7.203, 1.024, 9.675], [9.492, 7.922, 11.506], [10.383, 9.974, 8.683], [6.694, 11.77, 9.228], [10.675, 1.511, 4.811]], "Se": [[11.481, 7.948, 5.328], [12.418, 12.463, 0.051], [8.291, 10.354, 6.165], [2.991, 10.188, 2.61], [7.66, 3.344, 6.806], [9.853, 0.772, 12.393], [12.933, 4.248, 3.894], [3.966, 1.568, 1.645], [0.074, 1.55, 2.012], [11.37, 4.507, 7.179], [4.858, 5.907, 11.518], [12.548, 9.676, 11.884], [9.069, 10.366, 0.087], [11.262, 7.408, 1.082], [9.417, 4.696, 2.824], [1.663, 7.261, 4.726], [1.73, 7.706, 12.828], [1.09, 12.174, 11.677], [4.664, 11.791, 5.904], [5.443, 12.895, 2.386], [10.816, 10.97, 3.095], [4.77, 1.224, 5.579], [10.587, 4.466, 13.471], [3.623, 6.109, 1.223], [0.941, 1.538, 10.15], [10.657, 1.032, 8.546], [12.837, 4.108, 10.797], [6.699, 8.392, 8.936], [11.592, 12.595, 6.202], [6.552, 10.816, 2.608], [14.19, 1.687, 6.154], [13.614, 1.12, 13.03], [6.963, 4.762, 10.824], [2.107, 13.136, 0.288], [7.44, 6.699, 14.352], [3.712, 13.628, 9.257], [4.675, 5.82, 7.51], [7.25, 2.804, 0.171], [12.845, 6.476, 11.075], [9.438, 4.001, 10.265], [2.347, 3.923, 4.405], [1.731, 3.637, 13.227], [4.508, 1.791, 12.085], [5.79, 4.459, 3.51]]}}, "structure_relaxed_by_dft": {"cubic_cell_side_angstrom": 14.411, "positions_angstrom": {"Ge": [[9.692, 3.218, 8.218], [4.351, 2.664, 3.747], [12.195, 2.945, 5.757], [12.501, 9.626, 3.921], [4.749, 7.117, 9.488], [9.564, 5.821, 0.702], [1.038, 9.376, 3.651], [10.182, 0.155, 6.515], [6.329, 7.405, 6.812], [9.593, 2.401, 14.157], [7.181, 1.492, 5.589], [8.186, 8.588, 13.113], [0.789, 3.64, 11.154], [9.093, 8.392, 5.144], [11.61, 0.213, 14.013], [11.825, 11.707, 8.35], [1.685, 5.77, 14.201], [7.59, 3.332, 2.505], [2.043, 0.306, 2.05], [10.437, 9.832, 10.89], [0.055, 13.364, 13.488], [0.686, 6.865, 10.764], [13.571, 11.404, 10.604], [1.927, 5.917, 2.856], [7.209, 11.328, 11.362], [3.37, 1.384, 10.223], [6.034, 13.728, 10.183], [5.965, 2.764, 10.456], [9.811, 9.126, 1.87], [6.239, 10.352, 4.908], [0.278, 2.688, 4.084], [3.67, 12.216, 3.762]], "S": [[14.196, 10.553, 5.095], [13.803, 8.968, 2.202], [1.739, 5.142, 9.846], [8.332, 6.576, 6.184], [2.025, 13.715, 4.052], [8.175, 8.225, 3.091], [7.701, 1.316, 3.4], [8.023, 13.958, 6.301], [13.882, 10.825, 8.468], [5.311, 8.323, 5.04], [6.189, 13.054, 12.322], [9.399, 11.65, 11.693], [3.265, 8.852, 9.73], [6.338, 9.419, 12.149], [10.808, 1.373, 1.346], [4.287, 2.969, 8.968], [0.195, 5.607, 1.513], [12.042, 13.005, 10.179], [1.346, 8.393, 9.229], [7.337, 1.096, 9.804], [9.531, 7.877, 11.469], [10.381, 10.001, 8.663], [6.857, 11.878, 9.22], [10.663, 1.575, 4.856]], "Se": [[11.446, 7.986, 5.299], [12.49, 12.447, 0.051], [8.258, 10.383, 6.16], [2.928, 10.26, 2.581], [7.648, 3.374, 6.927], [9.853, 0.732, 12.491], [12.968, 4.263, 3.929], [4.01, 1.614, 1.666], [0.104, 1.632, 1.998], [11.39, 4.561, 7.208], [4.864, 5.935, 11.497], [12.597, 9.633, 11.862], [9.112, 10.35, 0.011], [11.273, 7.407, 1.096], [9.433, 4.744, 2.828], [1.629, 7.304, 4.73], [1.561, 7.682, 12.847], [1.082, 12.183, 11.674], [4.645, 11.833, 5.888], [5.437, 12.945, 2.376], [10.787, 10.964, 3.042], [4.776, 1.306, 5.632], [10.657, 4.442, 13.539], [3.583, 6.193, 1.21], [1.035, 1.441, 10.323], [10.738, 1.096, 8.562], [12.871, 3.935, 10.873], [6.627, 8.476, 8.886], [11.57, 12.654, 6.211], [6.566, 10.853, 2.585], [14.217, 1.691, 6.166], [13.601, 1.115, 13.071], [7.038, 4.833, 10.87], [2.159, 13.261, 0.208], [7.462, 6.695, 14.333], [3.835, 13.664, 9.333], [4.715, 5.803, 7.472], [7.288, 2.842, 0.204], [12.782, 6.321, 11.041], [9.538, 3.991, 10.365], [2.361, 3.976, 4.464], [1.823, 3.613, 13.305], [4.642, 1.758, 12.2], [5.801, 4.515, 3.519]]}}, "run_times": ["melt and quench on a learned NEP in LAMMPS, and an anneal on PET-MAD-S 1.6, 6 runs (100 atoms): 1,311 to 1,433 s each on 4 vCPUs (AMD EPYC).", "r²SCAN+rVV10 relaxation in VASP, 6 runs (100 atoms): 354 to 2,252 s each on 16 vCPUs (AMD EPYC).", "r²SCAN response to a field in VASP, 4 runs (100 atoms): 1,121 to 2,843 s each on 16 vCPUs (AMD EPYC, Intel Xeon).", "r²SCAN+rVV10 force constants in VASP, 4 runs (100 atoms): 623 to 1,153 s each on 16 vCPUs (AMD EPYC).", "r²SCAN+rVV10 elastic constants in VASP, 6 runs (100 atoms): 820 to 1,438 s each on 16 vCPUs (AMD EPYC, Intel Xeon).", "HSE06 levels in VASP, 4 runs (100 atoms): 176 to 240 s each on 16 vCPUs (AMD EPYC, Intel Xeon).", "r²SCAN optical spectrum in VASP, 4 runs (100 atoms): 501 to 1,292 s each on 16 vCPUs (AMD EPYC, Intel Xeon)."]}